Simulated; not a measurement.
{"formula": "LaB3O6", "space_group": "C2/c", "property": "point defect", "of": {"defect": "O vacancy", "site": ["O", "8f", 0.1062, 0.1142, 0.7163]}, "method": {"name": "HSE06 supercell at one k-point, with the atoms held where r²SCAN left them after a search in PBEsol, and corrected for its size", "program": "VASP 6.6.1, with our DFT code for the band gap and the permittivities, and pydefect 0.10.1 for the correction", "known_error": "Seven anion vacancies' levels were 0.5 eV from measured ones on average."}, "notes": ["The remaining notes are on the crystal's structure and ground state.", "The gap in r²SCAN is typically 20 to 30% too narrow, by our tests."], "caution": "Some of these results are doubtful; see the notes after them.", "values": {"host_band_gap_eV": 7.39, "stable_charges": [2, 0], "further_charges_may_be_stable": true, "transition_levels": [{"charges": "+2/0", "above_valence_band_eV": 3.93, "below_conduction_band_eV": 3.47}]}, "structure": {"cell": {"a": 9.943, "b": 8.177, "c": 6.515, "beta": 127.09}, "sites": [["La", "4e", 0, 0.1994, 0.25], ["B", "4e", 0, 0.7784, 0.25], ["B", "8f", 0.2264, 0.4304, 0.08], ["O", "8f", 0.1029, 0.3123, 0.9893], ["O", "8f", 0.1062, 0.1142, 0.7163], ["O", "8f", 0.2012, 0.4162, 0.4957]], "relaxed_in": "r²SCAN", "starting_structure": "a measured one from the Crystallography Open Database"}, "ground_state": {"method": "r²SCAN", "program": "our DFT code", "energy_above_hull_meV_per_atom": 7, "magnetic_order": "none"}, "notes_on_the_results": {"notes": ["Charges from +2 to 0 were calculated, in a supercell of 80 atoms whose images lie 9.9 Å apart. There, at one mean-value k-point, away from Γ, VASP relaxed ten defect structures with PBEsol, and then, with r²SCAN, the best at each charge that the defect held. A relaxation stops, often at its first step in the second functional, once it is predicted to gain under 4 meV more in the first or 8 meV in the second, and that gain is counted. One that runs out of steps may have up to 50 meV left. The size correction (after Kumagai and Oba) uses a static permittivity of 8.1 to 9.5 by axis. Of three sites it is on the one that is lowest at a charge of +2, by 0.11 and 0.68 eV in PBEsol. Its other charges were started only there, and on another site its levels may differ.", "VASP then ran HSE06 on three of the defect's structures and on the perfect cell, with the atoms held. Those are the states that were stable in r²SCAN or might become so, and the hybrid hasn't tested any other charge. The valence-band top is the perfect cell's highest level, moved by r²SCAN's step from its k-point to the true top, and the gap of 7.4 eV is HSE06's by our DFT code.", "As the Fermi level rises through the gap, the defect's charge goes from +2 to 0. (+2/0) lies 3.93 eV above the valence-band top and 3.47 eV below the conduction-band bottom. It takes more than one electron at once (negative U), and there the charge +1 lies 0.71 eV higher. No negative state was found to be stable in the gap.", "Counting from the valence-band top, the study from r²SCAN's energies, in the same gap, has (+2/0) at 3.85 eV.", "At a charge of +2, its 2 nearest B (at first 1.41 to 1.49 Å away) move about 0.45 Å outwards. At a charge of 0, its 2 nearest B (at first 1.41 to 1.49 Å away) move about 0.25 Å inwards.", "Much of the conduction-band bottom lies on La, whose 4f levels r²SCAN misplaces, so the defect's levels are less sure than usual. No run was made at a negative charge, since the search stops where PBEsol shows no level of the defect's own for more electrons, so such a state isn't ruled out.", "HSE06 often makes so wide a gap too narrow, by a few tenths of an eV or, in the widest, by over 2 eV, so levels may lie further from one edge or both than is given, and one just inside the true gap may be missed.", "Another form of this crystal is 5 meV per atom lower, so this one may be unstable to a distortion that this supercell can't hold."]}, "run_times": {"this_property": ["Our DFT code, r²SCAN single point (20 atoms, 48 k-points): 12 s on 4 vCPUs (AMD EPYC).", "Our DFT code, HSE06 single point with band energies (20 atoms, 3×3×3 k-mesh, bands at 2 k-points): 50 s on 16 vCPUs (AMD EPYC).", "Our DFT code, r²SCAN single point with band energies (20 atoms, 100 k-points, bands at 4 k-points): 13 s on 4 vCPUs (AMD EPYC).", "Our DFT code, r²SCAN DFPT Γ-point phonons, permittivity and Born charges with their ground state (20 atoms, 48 k-points, further k-points of its own for the field's response): 25 s on 16 vCPUs (AMD EPYC).", "pydefect, finite-size charge corrections, 10 runs: 2 to 3 s each on 4 vCPUs, summing to 25 s.", "Its runs, timed or not, include those on the perfect crystal, and the semilocal search for the defect's structures."]}}